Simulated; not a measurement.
{"material": "amorphous In₇₀Mg₃₀ oxide", "nominal_atomic_percent": {"In": 29.79, "Mg": 12.77, "O": 57.45}, "how_its_cells_were_made": "The learned potential PET-MAD-S 1.6 cooled 6 melts of about 101 atoms (starting temperature 3000 to 3600 K) at 68 to 210 K/ps, with its pressure corrected to DFT's, to 45% of their starting temperature, and then to 300 K in a few ps. VASP, in r²SCAN+rVV10 without spin, then relaxed each glass's atoms and volume at 0 K. Springs kept the hot anions from pairing. So fast a quench leaves more disorder than a real glass has, and the composition may really crystallise or unmix.", "cell": "Number 4 of 6. One cell's values scatter about the glass's.", "atoms_in_the_cell": {"In": 30, "Mg": 13, "O": 58}, "structure": {"method": "A learned potential's quench, last relaxed in r²SCAN+rVV10 by our DFT code.", "cubic_cell_side_angstrom": 10.899, "positions_angstrom": {"In": [[8.96, 2.72, 0.83], [6.08, 10.72, 8.22], [3.27, 1.65, 3.61], [0.01, 0.59, 4.75], [0.78, 3.46, 9.22], [6.6, 6.36, 4.64], [9.7, 7.77, 10.57], [6.09, 2.11, 5.68], [7.82, 9.22, 4.61], [1.01, 10.79, 9.91], [3.7, 4.38, 6.15], [0.54, 4.94, 6.31], [3.04, 5.94, 3.44], [7.54, 5.76, 1.54], [1.18, 8.22, 5.34], [8.71, 2.52, 7.49], [10.35, 9.48, 2.22], [6.88, 7.65, 8.78], [8.72, 3.38, 4.37], [4.71, 9.11, 3.7], [1.36, 6.43, 0.56], [3.36, 3.57, 0.89], [2.53, 10.69, 6.61], [4.78, 0.33, 0.86], [3.7, 8.99, 9.83], [4.76, 6.96, 1.04], [4.38, 7.55, 6.6], [0.88, 7.82, 8.24], [9.35, 10.3, 7.65], [3.87, 2.13, 8.62]], "Mg": [[10.07, 6.48, 3.36], [5.94, 3.4, 2.78], [8.78, 10.85, 10.47], [9.11, 4.94, 9.23], [6.38, 4.66, 7.56], [0.72, 3.96, 3.3], [2.28, 9.54, 1.95], [8.82, 7.08, 6.52], [6.93, 8.75, 1.33], [7.72, 0.6, 2.69], [6.29, 2.94, 10.3], [0.56, 1.49, 1.84], [3.37, 5.26, 9.16]], "O": [[7.64, 9.72, 9.17], [10.55, 0.59, 0.43], [5.36, 1.08, 9.81], [4.49, 6.04, 4.96], [5.22, 9.22, 0.44], [3.79, 10.72, 2.76], [4.72, 2.19, 1.71], [1.86, 1.67, 9.1], [0.27, 8.08, 3.57], [8.39, 8.98, 6.55], [9.81, 2.04, 5.67], [2.32, 7.16, 6.84], [2.16, 4.26, 7.72], [2.01, 4.55, 10.58], [0.8, 8.54, 0.81], [2.2, 9.57, 8.48], [8.76, 9.24, 0.86], [3.39, 7.87, 2.52], [1.23, 5.66, 2.44], [5.12, 8.74, 8.27], [7.01, 6.42, 6.86], [7.28, 0.84, 6.87], [10.06, 2.67, 2.66], [9.46, 6.49, 1.42], [2.0, 1.3, 5.24], [7.69, 1.09, 0.77], [7.53, 3.72, 8.94], [0.32, 6.49, 9.68], [4.33, 0.56, 7.21], [4.33, 5.07, 1.99], [10.1, 3.85, 10.54], [6.59, 6.92, 10.8], [1.99, 2.72, 2.31], [9.54, 1.07, 8.79], [4.61, 5.78, 7.75], [5.87, 8.41, 5.24], [2.8, 10.49, 0.19], [3.27, 7.0, 10.4], [10.49, 9.3, 9.17], [8.76, 6.84, 8.91], [9.2, 10.56, 3.69], [7.5, 3.67, 6.12], [3.16, 9.14, 5.29], [0.42, 10.04, 6.3], [8.52, 7.24, 4.44], [7.28, 4.78, 3.45], [0.96, 10.82, 2.9], [4.46, 3.7, 9.96], [7.11, 2.04, 3.78], [10.21, 4.1, 7.78], [2.06, 4.6, 4.83], [6.28, 7.24, 2.52], [10.73, 6.95, 6.56], [7.12, 3.8, 0.99], [5.03, 3.17, 7.21], [4.58, 3.02, 4.47], [10.26, 4.84, 4.5], [6.6, 9.93, 2.96]]}}, "density": {"method": "The volume that VASP's r²SCAN+rVV10 gave after the learned potential's quench.", "known_error": "It was 4% from the measured density (root mean square) in 45 oxide glasses and dense films.", "g_per_cm3": 6.01}, "thermal_conductivity": {"method": "Calculated by the harmonic theory of Allen and Feldman, in r²SCAN+rVV10 without spin, by our plane-wave PAW DFT code. That relaxed the cell's atoms again at its volume, to 0.003 eV/Å, and found its force constants by perturbation theory, at 500 eV and Γ. They were interpolated to 4×4×4 wavevectors, with the long-ranged forces of the Born charges. A mode's diffusivity sums its couplings to the others by the heat flux, and we gave that sum's delta function a Gaussian's standard deviation of 1.1 meV, which is four spacings of the lower half of the modes. The modes have Bose–Einstein statistics, and the structure is frozen at every temperature. Anharmonicity, the long free paths of sound waves, any electrons' heat and a film's interfaces are left out.", "known_error": "It usually reads low, and it failed its check on films. For about 55 bulk oxide glasses at room temperature, it gave a median 0.8 of the measured value, and 0.65 to 1.1 for eight in ten. About a quarter of those were measured as diffusivities, which we multiplied by our own heat capacities. For 19 oxide and nitride films the median was 0.8 too, but that range was 0.5 to 1.6, and it predicted the changes between one laboratory's films no better than assuming none. In–Zn and In–Ga–Zn oxides read 0.45 to 0.75, and no oxide of Hf or Zr could be checked. Other temperatures are nearly unchecked, and the cold values can be much lower still, as Si₃N₄'s was at 100 K.", "cautions": ["Some of these results are doubtful; see the notes after them."], "at_300_k_w_per_m_k": 0.799, "along_x_y_and_z_at_300_k_w_per_m_k": [0.862, 0.779, 0.757], "by_temperature_w_per_m_k": {"100 K": 0.427, "150 K": 0.572, "200 K": 0.677, "250 K": 0.75, "300 K": 0.799, "400 K": 0.859, "500 K": 0.89, "600 K": 0.909}, "notes_on_the_results": {"cautions": ["In this cell, the Bragg reflections are near or over our limit for a glass, so there may be some crystalline order."]}}, "dielectric_response": {"method": "Perturbation theory in r²SCAN+rVV10 by our DFT code, on a shifted 2×2×2 mesh, with the ions' part from the harmonic modes at Γ. One soft mode can dominate that part in a cell.", "known_error": "These weren't themselves checked against measurements. In 356 oxide cells both constants were a median 2% above those of a method in VASP, whose static constant erred by about 25% against measured oxides. That one was 1.6 to 1.8 times too high for five of nine films with much La or Zr, and only 0.4 to 0.6 of the four highest measured constants, those of Nb₂O₅, SrTa₂O₆, LaLuO₃ and a bismuth borate.", "electronic_dielectric_constant": 4.15, "static_dielectric_constant": 14.6, "mean_born_charges_e": {"In": 3.16, "Mg": 2.05, "O": -2.09}}, "notes_on_the_results": {"remarks": ["2 of the 6 melts showed Bragg peaks at first, and ended amorphous only when cooled again, faster."]}, "run_times": ["r²SCAN+rVV10 relaxation, perturbation theory with a field and Allen–Feldman sums in our DFT code (101 atoms): 537 s on 16 vCPUs (AMD EPYC)."]}